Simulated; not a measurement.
{"formula": "FeAlO3", "space_group": "Pnma", "property": "orbital make-up of the electronic states", "method": {"name": "r²SCAN+U (U = 2.5 eV on Fe), with Löwdin's projections of the states", "program": "our DFT code", "known_error": "In our tests on eleven compounds of Cr to Ni, VASP's U, which acts on other orbitals than our DFT code's, gave the d states 1 to 9 points more of the valence edge, in one made the lowest empty state another band's, and moved the d states' centre up by up to 0.4 eV and the anion's p down by up to 0.6 in the five where those were compared, while another choice of orbitals often changes a share by 10 to 60% of itself."}, "notes": ["Our DFT code projects the states on free atoms' orbitals, made orthogonal by Löwdin's method, and our own script averages over energy, so counts and shares are approximate.", "A shell's centre is the mean energy of the middle 80% of its filled states, over all its element's atoms, and its marks are the means around their 10% and 90% points. Its count includes its share of the bonds, so a formally empty shell has one too.", "What a shell has below the lowest energy that is counted, as in the 2s bands of N, O and F, is left out, so its count can be short.", "Energies are from the valence-band top, and states are counted down to −12 eV. A shell may have gaps between its marks, so its centre is a mean and needn't be a level. Weight in a distant band can pull a mark far out, and the centre too.", "The U lowers the filled states of the shell that it acts on and raises the empty ones, so these figures depend on its size.", "The shares of the highest filled and the lowest empty state are means over any states that are degenerate with them. Those within 0.3 eV can differ, since a flatter band nearby can outweigh that state.", "The rest of the states lies in shells that aren't named, such as most elements' outer s, or in no orbital, as between the atoms. Most metals' empty p shells aren't projected on, so their neighbours' counts and shares take in part of that weight.", "The remaining notes are on the crystal's structure and ground state.", "In our tests on oxides, the gap in r²SCAN with a U missed measured ones by 0.5 eV on average, and was about as often too wide as too narrow.", "r²SCAN+U can choose the wrong magnetic order, or give one to a crystal that really has none."], "values": {"filled_shells": {"Fe 3d": {"electrons_per_atom": 5.7, "centre_eV": -5.49, "lower_mark_eV": -6.9, "upper_mark_eV": -1.6}, "Al 3p": {"electrons_per_atom": 0.7, "centre_eV": -4.27, "lower_mark_eV": -6.6, "upper_mark_eV": -2.2}, "O 2p": {"electrons_per_atom": 5.2, "centre_eV": -2.76, "lower_mark_eV": -5.9, "upper_mark_eV": -0.6}}, "shares_within_0.3_eV_of_the_valence_band_top_percent": {"O 2p": 85, "Fe 3d": 12, "the rest": 2}, "shares_within_0.3_eV_of_the_conduction_band_bottom_percent": {"Fe 3d": 89, "O 2p": 8, "Al 3p": 1, "the rest": 2}, "shares_of_the_highest_filled_state_percent": {"O 2p": 92, "Fe 3d": 6, "the rest": 1}, "shares_of_the_lowest_empty_state_percent": {"Fe 3d": 91, "O 2p": 7, "Al 3p": 1, "the rest": 2}}, "structure": {"cell": {"a": 5.071, "b": 7.271, "c": 4.814}, "sites": [["Fe", "4c", 0.0635, 0.25, 0.4754], ["Al", "4a", 0, 0, 0], ["O", "4c", 0.4379, 0.25, 0.639], ["O", "8d", 0.1942, 0.572, 0.6907]], "relaxed_in": "r²SCAN+U (U = 2.5 eV on Fe)", "starting_structure": "a calculated one from the Alexandria database"}, "ground_state": {"method": "r²SCAN+U", "program": "our DFT code", "energy_above_hull_meV_per_atom": 74, "magnetic_order": "antiferromagnetic"}, "notes_on_the_results": {"notes": ["The remaining notes are on the crystal's structure and ground state.", "Another structure of this formula, one from the Materials Project in space group Pna2_1, lies 53 meV per atom below the crystal."]}, "run_times": {"this_property": ["Our DFT code, r²SCAN+U single point with density of states (20 atoms, 100 k-points, 1,056-point k-mesh for the density of states, spin-polarised): 56 s on 16 vCPUs (AMD EPYC)."]}}